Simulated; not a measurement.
{"formula": "AgZn2InTe4", "space_group": "I-42m", "property": "point defect", "of": {"defect": "N on Te's site"}, "method": {"name": "HSE06 supercell at one k-point, with the atoms held where r²SCAN+rVV10 left them after a search in PBEsol, and corrected for its size", "program": "VASP 6.6.1, with our DFT code for the band gap and the permittivities, and pydefect 0.10.1 for the correction"}, "notes": ["Charges from +1 to −1 were calculated, in a supercell of 48 atoms whose images lie 11.7 Å apart. There, at one mean-value k-point, away from Γ, VASP relaxed ten defect structures with PBEsol, and then, with r²SCAN+rVV10, the best at each charge that the defect held. A relaxation stops, often at its first step in the second functional, once it is predicted to gain under 4 meV more in the first or 8 meV in the second, and that gain is counted. One that runs out of steps may have up to 50 meV left. The size correction (after Kumagai and Oba) uses a static permittivity of 11.1 to 11.4 by axis.", "Only the nearest neighbours are listed, so longer bonds may be left out.", "A shallow level's depth isn't the hybrid's own, since the model takes its mass and permittivity from the study in r²SCAN.", "The remaining notes are on the crystal's structure and ground state.", "r²SCAN+rVV10 puts Cu's and Ag's filled d levels too high, so such a compound's gap is typically 0.6 to 1.1 eV too narrow, and can close.", "With spin–orbit coupling a gap in r²SCAN+rVV10 is usually too narrow, so it needn't be nearer the real one than the gap without."], "caution": "Some of these results are doubtful; see the notes after them.", "values": {"host_band_gap_eV": 1.53, "stable_charges": [0, -1], "transition_levels": [{"charges": "0/-1", "above_valence_band_eV": 0.05, "below_conduction_band_eV": 1.48, "kind": "shallow acceptor"}]}, "structure": {"cell": {"a": 6.259, "c": 12.526}, "sites": [["Ag", "2a", 0, 0, 0], ["Zn", "4d", 0, 0.5, 0.25], ["In", "2b", 0, 0, 0.5], ["Te", "8i", 0.2472, 0.2472, 0.1335]], "relaxed_in": "r²SCAN+rVV10", "starting_structure": "a calculated one from the Materials Project"}, "ground_state": {"method": "r²SCAN+rVV10", "program": "our DFT code", "energy_above_hull_meV_per_atom": 10, "magnetic_order": "none"}, "notes_on_the_results": {"notes": ["VASP then ran HSE06 on two of the defect's structures and on the perfect cell, with the atoms held. Those are the states that were stable in r²SCAN or might become so, and the hybrid hasn't tested any other charge. The valence-band top is the perfect cell's highest level, moved by r²SCAN's step from its k-point to the true top, and the gap of 1.5 eV is HSE06's by our DFT code. These values leave out spin–orbit coupling, which narrows the ground state's gap by 0.24 eV.", "As the Fermi level rises through the gap, the defect's charge goes from 0 to −1. (0/−1) is shallow: no deeper state of its hole was found, and a hydrogen-like model with a calculated band mass of 0.5 free-electron masses binds it by roughly 0.054 eV. No positive state was found to be stable in the gap.", "Counting from the valence-band top, the study from r²SCAN+rVV10's energies, in the same gap, has (0/−1) shallow, about 0.054 eV from the valence-band top by a hydrogen-like model.", "At a charge of −1, it has 2 Zn at 1.96 Å, 1 In at 2.14 Å and 1 Ag at 2.26 Å, where Te had 2 Zn at 2.65 Å, 1 Ag at 2.75 Å and 1 In at 2.79 Å.", "In HSE06 some of the charge is in a band at a charge of 0, so that state is left out.", "These further numbers aren't settled. A state at a charge of 0 isn't counted, since some of the charge is in a band. If it is counted, then by HSE06's own states, at 0 and −1, (0/−1) lies 0.06 eV inside the valence band. The energy of so spread a hole depends on the cell. At its one k-point, the perfect crystal's highest filled level lies 0.29 eV below the valence-band top, and the hole gains up to 0.09 eV by exchange with itself."], "on_the_method": {"known_error": "Only two deep acceptors' levels were checked, which were 0.06 and 0.13 eV deeper than measured."}}, "run_times": {"this_property": ["Our DFT code, r²SCAN single point, 2 runs (8 atoms): 7 s (36 k-points) and 28 s (147 k-points) on 4 vCPUs.", "Our DFT code, r²SCAN single point with band energies, 2 runs (8 atoms, 36 k-points): 11 s (bands at 10 k-points) and 14 s (bands at 39 k-points) on 4 vCPUs (Intel Xeon 6975P-C).", "Our DFT code, HSE06 single point with band energies (8 atoms, 75 k-points, bands at 3 k-points): 88 s on 16 vCPUs (AMD EPYC).", "Our DFT code, r²SCAN single point with band energies (8 atoms, 75 k-points, bands at 4 k-points): 11 s on 4 vCPUs (AMD EPYC).", "Our DFT code, r²SCAN DFPT Γ-point phonons, permittivity and Born charges with their ground state (8 atoms, 5×5×5 k-mesh, 7×7×7 k-mesh for the density and further k-points of its own for the field's response): 1.7 min on 16 vCPUs (AMD EPYC).", "pydefect, finite-size charge corrections, 10 runs: 2 to 3 s each on 4 vCPUs (AMD EPYC), summing to 25 s.", "Its runs, timed or not, include those on the perfect crystal, and the semilocal search for the defect's structures."]}}